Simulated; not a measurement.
{"series": "dissociative adsorption, as the crystal changes (reaction: GeH₃SiH₃(g) → GeH₂SiH₃* + H*; face: (111)-2×2 with adatoms; cover of the other sites: none; site: an adatom and the nearest rest atom)", "what_changes": "the crystal", "about": "These values are gathered from the members' own records, and the series may have further members that aren't given here. A pair of members is compared in the methods that have both. The methods disagree on it if two put it in opposite orders, each by more than any stated margin, and it's otherwise too close to tell if one is within that margin. Signs are counted likewise. A percentage is null where the mean size is within the margin. Agreement between methods doesn't show that they're right.", "quantities": [{"quantity": "the barrier from the lowest earlier minimum on the surface to the saddle, in eV", "methods_and_checks": ["Plane-wave PAW DFT on slabs in the DFT code, with no zero-point terms. A learned potential proposed the structures, r²SCAN+rVV10 converged them, and any other method is a single point on those. This sort of step missed our check against measurements. Against 3 measured activation energies of hydrides' and HCl's sticking on Si(001) and Ge(001), with zero-point terms added and the lowest of our mechanisms for each, r²SCAN+rVV10 was off by 0.33 eV on average (98% of their mean size), and too low in each. On the same structures the error was 0.26 eV (77%) in HSE06-D3(BJ), 0.21 eV (62%) in rev-vdW-DF2, 0.19 eV (57%) in RPBE. An apparent activation energy of sticking is only a rough measure of the saddle's energy from the gas. RPBE has no dispersion term, so can put a state that dispersion binds, as it does a large adsorbed molecule, far too high. The methods' agreement is therefore also counted without it."], "members": [{"member": "Ge, at an adatom and the nearest rest atom (bare Ge and bare Ge)", "note": "Its own record lists a doubt.", "r²SCAN+rVV10": 0.68, "HSE06-D3(BJ)": 0.69, "rev-vdW-DF2": 0.76, "RPBE": 0.93}, {"member": "Si, at an adatom and the nearest rest atom (bare Si and bare Si)", "note": "Its reaction energy is for the product in which GeH₂SiH₃ goes to the Si rest atom and H to the Si adatom, and its other values are for a path on which GeH₂SiH₃ goes to the Si adatom and H to the Si rest atom.", "r²SCAN+rVV10": 0.33, "HSE06-D3(BJ)": 0.41, "rev-vdW-DF2": 0.31, "RPBE": 0.39}], "agreement": {"margin": 0.03, "all methods but RPBE": {"on_each_member's_sign": {"agree": 2, "disagree": 0}, "on_each_pair's_order": {"agree": 1, "disagree": 0}}, "all methods": {"on_each_member's_sign": {"agree": 2, "disagree": 0}, "on_each_pair's_order": {"agree": 1, "disagree": 0}}, "HSE06-D3(BJ) against r²SCAN+rVV10": {"on_each_member's_sign": {"agree": 2, "disagree": 0}, "on_each_pair's_order": {"agree": 1, "disagree": 0}, "mean_difference": 0.045, "mean_absolute_difference_as_percent_of_the_mean_size": 8.9, "mean_absolute_difference_in_changes_between_members_as_percent_of_their_mean_size": 20.0}, "rev-vdW-DF2 against r²SCAN+rVV10": {"on_each_member's_sign": {"agree": 2, "disagree": 0}, "on_each_pair's_order": {"agree": 1, "disagree": 0}, "mean_difference": 0.03, "mean_absolute_difference_as_percent_of_the_mean_size": 9.9, "mean_absolute_difference_in_changes_between_members_as_percent_of_their_mean_size": 28.6}, "RPBE against r²SCAN+rVV10": {"on_each_member's_sign": {"agree": 2, "disagree": 0}, "on_each_pair's_order": {"agree": 1, "disagree": 0}, "mean_difference": 0.155, "mean_absolute_difference_as_percent_of_the_mean_size": 30.7, "mean_absolute_difference_in_changes_between_members_as_percent_of_their_mean_size": 54.3}}}, {"quantity": "the largest rise on the whole way from the reactants to the products, any desorption included, in eV", "methods_and_checks": ["Plane-wave PAW DFT on slabs in the DFT code, with no zero-point terms. A learned potential proposed the structures, r²SCAN+rVV10 converged them, and any other method is a single point on those. This sort of step missed our check against measurements. Against 3 measured activation energies of hydrides' and HCl's sticking on Si(001) and Ge(001), with zero-point terms added and the lowest of our mechanisms for each, r²SCAN+rVV10 was off by 0.33 eV on average (98% of their mean size), and too low in each. On the same structures the error was 0.26 eV (77%) in HSE06-D3(BJ), 0.21 eV (62%) in rev-vdW-DF2, 0.19 eV (57%) in RPBE. An apparent activation energy of sticking is only a rough measure of the saddle's energy from the gas. RPBE has no dispersion term, so can put a state that dispersion binds, as it does a large adsorbed molecule, far too high. The methods' agreement is therefore also counted without it."], "members": [{"member": "Ge, at an adatom and the nearest rest atom (bare Ge and bare Ge)", "note": "Its own record lists a doubt.", "r²SCAN+rVV10": 0.68, "HSE06-D3(BJ)": 0.69, "rev-vdW-DF2": 0.76, "RPBE": 1.15}, {"member": "Si, at an adatom and the nearest rest atom (bare Si and bare Si)", "note": "Its reaction energy is for the product in which GeH₂SiH₃ goes to the Si rest atom and H to the Si adatom, and its other values are for a path on which GeH₂SiH₃ goes to the Si adatom and H to the Si rest atom.", "r²SCAN+rVV10": 0.33, "HSE06-D3(BJ)": 0.41, "rev-vdW-DF2": 0.31, "RPBE": 0.56}], "agreement": {"margin": 0.03, "all methods but RPBE": {"on_each_member's_sign": {"agree": 2, "disagree": 0}, "on_each_pair's_order": {"agree": 1, "disagree": 0}}, "all methods": {"on_each_member's_sign": {"agree": 2, "disagree": 0}, "on_each_pair's_order": {"agree": 1, "disagree": 0}}, "HSE06-D3(BJ) against r²SCAN+rVV10": {"on_each_member's_sign": {"agree": 2, "disagree": 0}, "on_each_pair's_order": {"agree": 1, "disagree": 0}, "mean_difference": 0.045, "mean_absolute_difference_as_percent_of_the_mean_size": 8.9, "mean_absolute_difference_in_changes_between_members_as_percent_of_their_mean_size": 20.0}, "rev-vdW-DF2 against r²SCAN+rVV10": {"on_each_member's_sign": {"agree": 2, "disagree": 0}, "on_each_pair's_order": {"agree": 1, "disagree": 0}, "mean_difference": 0.03, "mean_absolute_difference_as_percent_of_the_mean_size": 9.9, "mean_absolute_difference_in_changes_between_members_as_percent_of_their_mean_size": 28.6}, "RPBE against r²SCAN+rVV10": {"on_each_member's_sign": {"agree": 2, "disagree": 0}, "on_each_pair's_order": {"agree": 1, "disagree": 0}, "mean_difference": 0.35, "mean_absolute_difference_as_percent_of_the_mean_size": 69.3, "mean_absolute_difference_in_changes_between_members_as_percent_of_their_mean_size": 68.6}}}, {"quantity": "the saddle's energy from the gas, in eV", "methods_and_checks": ["Plane-wave PAW DFT on slabs in the DFT code, with no zero-point terms. A learned potential proposed the structures, r²SCAN+rVV10 converged them, and any other method is a single point on those. This sort of step missed our check against measurements. Against 3 measured activation energies of hydrides' and HCl's sticking on Si(001) and Ge(001), with zero-point terms added and the lowest of our mechanisms for each, r²SCAN+rVV10 was off by 0.33 eV on average (98% of their mean size), and too low in each. On the same structures the error was 0.26 eV (77%) in HSE06-D3(BJ), 0.21 eV (62%) in rev-vdW-DF2, 0.19 eV (57%) in RPBE. An apparent activation energy of sticking is only a rough measure of the saddle's energy from the gas. RPBE has no dispersion term, so can put a state that dispersion binds, as it does a large adsorbed molecule, far too high. The methods' agreement is therefore also counted without it."], "members": [{"member": "Ge, at an adatom and the nearest rest atom (bare Ge and bare Ge)", "note": "Its own record lists a doubt.", "r²SCAN+rVV10": 0.31, "HSE06-D3(BJ)": 0.13, "rev-vdW-DF2": 0.4, "RPBE": 1.15}, {"member": "Si, at an adatom and the nearest rest atom (bare Si and bare Si)", "note": "Its reaction energy is for the product in which GeH₂SiH₃ goes to the Si rest atom and H to the Si adatom, and its other values are for a path on which GeH₂SiH₃ goes to the Si adatom and H to the Si rest atom.", "r²SCAN+rVV10": -0.02, "HSE06-D3(BJ)": -0.13, "rev-vdW-DF2": -0.08, "RPBE": 0.56}], "agreement": {"margin": 0.03, "all methods but RPBE": {"on_each_member's_sign": {"agree": 1, "disagree": 0, "too_close_to_tell": 1}, "on_each_pair's_order": {"agree": 1, "disagree": 0}}, "all methods": {"on_each_member's_sign": {"agree": 1, "disagree": 1}, "on_each_pair's_order": {"agree": 1, "disagree": 0}}, "HSE06-D3(BJ) against r²SCAN+rVV10": {"on_each_member's_sign": {"agree": 1, "disagree": 0, "too_close_to_tell": 1}, "on_each_pair's_order": {"agree": 1, "disagree": 0}, "mean_difference": -0.145, "mean_absolute_difference_as_percent_of_the_mean_size": 87.9, "mean_absolute_difference_in_changes_between_members_as_percent_of_their_mean_size": 21.2}, "rev-vdW-DF2 against r²SCAN+rVV10": {"on_each_member's_sign": {"agree": 1, "disagree": 0, "too_close_to_tell": 1}, "on_each_pair's_order": {"agree": 1, "disagree": 0}, "mean_difference": 0.015, "mean_absolute_difference_as_percent_of_the_mean_size": 45.5, "mean_absolute_difference_in_changes_between_members_as_percent_of_their_mean_size": 45.5}, "RPBE against r²SCAN+rVV10": {"on_each_member's_sign": {"agree": 1, "disagree": 0, "too_close_to_tell": 1}, "on_each_pair's_order": {"agree": 1, "disagree": 0}, "mean_difference": 0.71, "mean_absolute_difference_as_percent_of_the_mean_size": 430.3, "mean_absolute_difference_in_changes_between_members_as_percent_of_their_mean_size": 78.8}}}, {"quantity": "the adsorption energy, in eV", "methods_and_checks": ["Plane-wave PAW DFT on slabs in the DFT code, with no zero-point terms. A learned potential proposed the structures, r²SCAN+rVV10 converged them, and any other method is a single point on those. This sort of step missed our check against measurements. Against 3 measured activation energies of hydrides' and HCl's sticking on Si(001) and Ge(001), with zero-point terms added and the lowest of our mechanisms for each, r²SCAN+rVV10 was off by 0.33 eV on average (98% of their mean size), and too low in each. On the same structures the error was 0.26 eV (77%) in HSE06-D3(BJ), 0.21 eV (62%) in rev-vdW-DF2, 0.19 eV (57%) in RPBE. An apparent activation energy of sticking is only a rough measure of the saddle's energy from the gas. RPBE has no dispersion term, so can put a state that dispersion binds, as it does a large adsorbed molecule, far too high. The methods' agreement is therefore also counted without it."], "members": [{"member": "Ge, at an adatom and the nearest rest atom (bare Ge and bare Ge)", "note": "Its own record lists a doubt.", "r²SCAN+rVV10": -0.37, "HSE06-D3(BJ)": -0.56, "rev-vdW-DF2": -0.36, "RPBE": 0.21}, {"member": "Si, at an adatom and the nearest rest atom (bare Si and bare Si)", "note": "Its reaction energy is for the product in which GeH₂SiH₃ goes to the Si rest atom and H to the Si adatom, and its other values are for a path on which GeH₂SiH₃ goes to the Si adatom and H to the Si rest atom.", "r²SCAN+rVV10": -0.35, "HSE06-D3(BJ)": -0.54, "rev-vdW-DF2": -0.38, "RPBE": 0.17}], "agreement": {"margin": 0.03, "all methods but RPBE": {"on_each_member's_sign": {"agree": 2, "disagree": 0}, "on_each_pair's_order": {"agree": 0, "disagree": 0, "too_close_to_tell": 1}}, "all methods": {"on_each_member's_sign": {"agree": 0, "disagree": 2}, "on_each_pair's_order": {"agree": 0, "disagree": 0, "too_close_to_tell": 1}}, "HSE06-D3(BJ) against r²SCAN+rVV10": {"on_each_member's_sign": {"agree": 2, "disagree": 0}, "on_each_pair's_order": {"agree": 0, "disagree": 0, "too_close_to_tell": 1}, "mean_difference": -0.19, "mean_absolute_difference_as_percent_of_the_mean_size": 52.8, "mean_absolute_difference_in_changes_between_members_as_percent_of_their_mean_size": null}, "rev-vdW-DF2 against r²SCAN+rVV10": {"on_each_member's_sign": {"agree": 2, "disagree": 0}, "on_each_pair's_order": {"agree": 0, "disagree": 0, "too_close_to_tell": 1}, "mean_difference": -0.01, "mean_absolute_difference_as_percent_of_the_mean_size": 5.6, "mean_absolute_difference_in_changes_between_members_as_percent_of_their_mean_size": null}, "RPBE against r²SCAN+rVV10": {"on_each_member's_sign": {"agree": 0, "disagree": 2}, "on_each_pair's_order": {"agree": 0, "disagree": 0, "too_close_to_tell": 1}, "mean_difference": 0.55, "mean_absolute_difference_as_percent_of_the_mean_size": 152.8, "mean_absolute_difference_in_changes_between_members_as_percent_of_their_mean_size": null}}}, {"quantity": "the reaction energy, in eV", "methods_and_checks": ["Plane-wave PAW DFT on slabs in the DFT code, with no zero-point terms. A learned potential proposed the structures, r²SCAN+rVV10 converged them, and any other method is a single point on those. This sort of step missed our check against measurements. Against 3 measured activation energies of hydrides' and HCl's sticking on Si(001) and Ge(001), with zero-point terms added and the lowest of our mechanisms for each, r²SCAN+rVV10 was off by 0.33 eV on average (98% of their mean size), and too low in each. On the same structures the error was 0.26 eV (77%) in HSE06-D3(BJ), 0.21 eV (62%) in rev-vdW-DF2, 0.19 eV (57%) in RPBE. An apparent activation energy of sticking is only a rough measure of the saddle's energy from the gas. RPBE has no dispersion term, so can put a state that dispersion binds, as it does a large adsorbed molecule, far too high. The methods' agreement is therefore also counted without it."], "members": [{"member": "Ge, at an adatom and the nearest rest atom (bare Ge and bare Ge)", "note": "Its own record lists a doubt.", "r²SCAN+rVV10": -1.23, "HSE06-D3(BJ)": -1.51, "rev-vdW-DF2": -0.9, "RPBE": -0.33}, {"member": "Si, at an adatom and the nearest rest atom (bare Si and bare Si)", "note": "In RPBE another of its products lies lower. Its reaction energy is for the product in which GeH₂SiH₃ goes to the Si rest atom and H to the Si adatom, and its other values are for a path on which GeH₂SiH₃ goes to the Si adatom and H to the Si rest atom.", "r²SCAN+rVV10": -2.24, "HSE06-D3(BJ)": -2.53, "rev-vdW-DF2": -2.04, "RPBE": -1.42}], "agreement": {"margin": 0.03, "all methods but RPBE": {"on_each_member's_sign": {"agree": 2, "disagree": 0}, "on_each_pair's_order": {"agree": 1, "disagree": 0}}, "all methods": {"on_each_member's_sign": {"agree": 2, "disagree": 0}, "on_each_pair's_order": {"agree": 1, "disagree": 0}}, "HSE06-D3(BJ) against r²SCAN+rVV10": {"on_each_member's_sign": {"agree": 2, "disagree": 0}, "on_each_pair's_order": {"agree": 1, "disagree": 0}, "mean_difference": -0.285, "mean_absolute_difference_as_percent_of_the_mean_size": 16.4, "mean_absolute_difference_in_changes_between_members_as_percent_of_their_mean_size": 1.0}, "rev-vdW-DF2 against r²SCAN+rVV10": {"on_each_member's_sign": {"agree": 2, "disagree": 0}, "on_each_pair's_order": {"agree": 1, "disagree": 0}, "mean_difference": 0.265, "mean_absolute_difference_as_percent_of_the_mean_size": 15.3, "mean_absolute_difference_in_changes_between_members_as_percent_of_their_mean_size": 12.9}, "RPBE against r²SCAN+rVV10": {"on_each_member's_sign": {"agree": 2, "disagree": 0}, "on_each_pair's_order": {"agree": 1, "disagree": 0}, "mean_difference": 0.86, "mean_absolute_difference_as_percent_of_the_mean_size": 49.6, "mean_absolute_difference_in_changes_between_members_as_percent_of_their_mean_size": 7.9}}}]}